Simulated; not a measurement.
{"formula": "CaSb2Te4", "space_group": "R-3m", "property": "Seebeck coefficient against doping and temperature", "of": {"carriers": "holes"}, "method": {"name": "Boltzmann equation at a constant relaxation time, on HSE06's bands with spin–orbit coupling, as our own script fitted them to its levels and r²SCAN's", "program": "The DFT code and BoltzTraP2 26.3.1", "known_error": "In our tests on 16 doped crystals with gaps under 1 eV in r²SCAN, it missed 66 measured coefficients by 20 μV/K in the median, and nine in ten by under 70. Our checks add no k-points between the lines that a note describes, so a value can occasionally be off by several times what they show, above all where many bands cross near an edge, as in a supercell."}, "notes": ["Each mass is that of one parabolic band with as many holes and the same conductivity or Seebeck coefficient. Those are of the holes alone, and count the undoped crystal's own among them.", "The values without an axis are for grains of all orientations side by side.", "While one sign of carrier conducts, the coefficient depends on how the relaxation time changes with energy, and not on its length. The second set of values has scattering in proportion to the density of states, which in doped crystals missed measurements by more, nearly always falling short, and sometimes had the wrong sign.", "Doping only moves the Fermi level in the static crystal's bands, which is crude at 10²¹ per cm³. Phonon drag and polarons are left out, and whether the crystal can be so doped or so heated isn't calculated.", "The remaining notes are on the crystal's structure and ground state.", "The ground state's two gaps alone don't show whether spin–orbit coupling has inverted the bands.", "Without spin–orbit coupling, a narrow gap in r²SCAN+rVV10 of a compound of Sb, Te, Hg or Tl can be too wide as well as too narrow.", "With spin–orbit coupling a gap in r²SCAN+rVV10 is usually too narrow, unless the bands are inverted, so it needn't be nearer the real one than the gap without."], "caution": "Some of these results are doubtful; see the notes after them.", "structure": {"cell": {"a": 4.341, "c": 42.361}, "sites": [["Ca", "3a", 0, 0, 0], ["Sb", "6c", 0, 0, 0.4254], ["Te", "6c", 0, 0, 0.1309], ["Te", "6c", 0, 0, 0.2885]], "relaxed_in": "r²SCAN+rVV10", "starting_structure": "a calculated one, made by putting other elements into a structure from the Materials Project or the Crystallography Open Database and relaxing it with the learned potential PET-OMat"}, "values": {"net_doping_per_cm3": [1e+18, 1e+19, 1e+20, 1e+21], "seebeck_coefficient_microvolt_per_K": {"300 K": [350, 184, 83, 18], "600 K": [475, 302, 141, 52], "900 K": [63, 343, 189, 89]}, "seebeck_coefficient_with_scattering_by_density_of_states_microvolt_per_K": {"300 K": [254, 83, 19, 17], "600 K": [348, 188, 57, 10], "900 K": [-109, 217, 98, 15]}, "seebeck_coefficient_by_axis_microvolt_per_K": {"a": {"300 K": [352, 188, 86, 19], "600 K": [477, 305, 142, 52], "900 K": [45, 343, 189, 88]}, "c": {"300 K": [336, 165, 62, 11], "600 K": [463, 280, 132, 50], "900 K": [227, 346, 188, 96]}}, "conductivity_over_relaxation_time_1e18_per_ohm_m_s": {"300 K": [0.087, 0.76, 5.0, 19], "600 K": [0.059, 0.55, 4.3, 20], "900 K": [0.14, 0.44, 3.7, 21]}, "conductivity_over_relaxation_time_by_axis_1e18_per_ohm_m_s": {"a": {"300 K": [0.11, 0.96, 6.7, 25], "600 K": [0.076, 0.71, 5.7, 26], "900 K": [0.19, 0.58, 4.8, 27]}, "c": {"300 K": [0.043, 0.36, 1.8, 7.4], "600 K": [0.024, 0.23, 1.5, 7.7], "900 K": [0.041, 0.17, 1.3, 8.2]}}, "undoped_seebeck_coefficient_microvolt_per_K": {"300 K": -294, "600 K": -164, "900 K": -109}, "undoped_seebeck_coefficient_with_scattering_by_density_of_states_microvolt_per_K": {"300 K": -496, "600 K": -304, "900 K": -206}, "undoped_seebeck_coefficient_by_axis_microvolt_per_K": {"a": {"300 K": -350, "600 K": -189, "900 K": -126}, "c": {"300 K": 203, "600 K": 102, "900 K": 70}}, "undoped_conductivity_over_relaxation_time_1e18_per_ohm_m_s": {"300 K": 2.7e-05, "600 K": 0.014, "900 K": 0.14}, "undoped_conductivity_over_relaxation_time_by_axis_1e18_per_ohm_m_s": {"a": {"300 K": 3.7e-05, "600 K": 0.019, "900 K": 0.19}, "c": {"300 K": 8.2e-06, "600 K": 0.0036, "900 K": 0.036}}, "undoped_carriers_of_each_sign_per_cm3": {"300 K": 110000000000000.0, "600 K": 8.3e+16, "900 K": 1.2e+18}, "fermi_level_below_the_valence_band_top_eV": {"300 K": [-0.03, 0.04, 0.15, 0.43], "600 K": [-0.15, -0.03, 0.12, 0.43], "900 K": [-0.26, -0.12, 0.08, 0.41]}, "conductivity_mass_in_electron_masses": {"300 K": [0.33, 0.37, 0.56, 1.5], "600 K": [0.49, 0.51, 0.65, 1.4], "900 K": [0.65, 0.66, 0.77, 1.4]}, "seebeck_mass_in_electron_masses": {"300 K": [0.33, 0.39, 0.63, 0.61], "600 K": [0.5, 0.52, 0.6, 0.87], "900 K": [0.58, 0.59, 0.63, 1.0]}, "highest_power_factor_over_relaxation_time_1e10_W_per_m_K2_s": {"300 K": 3.7, "600 K": 8.6, "900 K": 16}, "doping_at_that_power_factor_per_cm3": {"300 K": 6e+19, "600 K": 8e+19, "900 K": 1e+21}, "seebeck_coefficient_at_that_power_factor_microvolt_per_K": {"300 K": 104, "600 K": 153, "900 K": 89}, "with_a_coefficient_of_at_least_100_microvolt_per_K": {"highest_power_factor_over_relaxation_time_1e10_W_per_m_K2_s": {"900 K": 13}, "doping_at_that_power_factor_per_cm3": {"900 K": 2e+20}, "seebeck_coefficient_at_that_power_factor_microvolt_per_K": {"900 K": 158}}, "gap_of_these_bands_eV": 0.53}, "ground_state": {"method": "r²SCAN+rVV10", "program": "dft", "energy_above_hull_meV_per_atom": 39, "magnetic_order": "none"}, "notes_on_the_results": {"notes": ["The bands are r²SCAN's, corrected by a fit to HSE06's own levels at 40 k-points. Near the edges the fit misses a point that is left out of it by about 2 meV, on average.", "The bands have a gap of 0.53 eV, against a gap of 0.35 eV in r²SCAN with spin–orbit coupling. HSE06 was made self-consistent on a thin k-mesh, which can widen a narrow gap by about 0.05 eV.", "The sums count the calculated bands' states within 1.2 eV of the band edges, with BoltzTraP2's limit on the Fermi function's argument (fd._FD_XMAX) set to 60. For the second set, our script finds the mean squared velocity at each energy in bins of 0.005 meV, on up to eight randomly shifted k-meshes.", "BoltzTraP2 interpolated the bands from 530 k-points that symmetry leaves distinct, and misses further points near the edges by about 1 meV. The crystal's lattice planes lie up to 14.1 Å apart, so each k-point near a band edge was put on a line of 16 across the zone, at right angles to those planes. As a check, the sums were repeated with lines of half as many, and with a Fourier series that is smoother from one line to the next, each time with other random shifts. That changes the given tables of Seebeck coefficients and conductivities by 3% or less, with a coefficient's size taken as at least 86 μV/K and at most 500.", "The undoped crystal's own electrons and holes change the coefficient by 10 μV/K or more up to 10¹⁸ per cm³ at 600 K and up to 10¹⁹ at 900 K, and the second set's often at heavier doping and lower temperature too. Those values hang on the gap, and on giving electrons and holes the same relaxation time.", "The undoped values hang on the gap, and the coefficient above all on the assumption that electrons and holes have the same relaxation time. At 300 and 600 K they hold only for a perfect crystal, since a real one's defects can outnumber so few carriers.", "The highest power factor is sought among the dopings of 10¹⁷ to 10²¹ per cm³ that give the coefficient the carriers' own sign, and leave the Fermi level within 0.5 eV of the gap. At 900 K it is still rising at one of those limits. At 900 K its coefficient is under 100 μV/K in size, so the carriers' own conduction of heat would leave a poor thermoelectric."]}, "run_times": {"this_property": ["r²SCAN single point, 2 runs (7 atoms): 5 s (196 k-points) and 7 s (49 k-points) on 4 vCPUs.", "r²SCAN single point with band energies, 2 runs (7 atoms, 98 k-points): 4 s (bands at 3 k-points) and 18 s (bands at 88 k-points) on 4 vCPUs.", "r²SCAN+SOC single point with band energies, 8 runs (7 atoms, 100 k-points): from 7 s (bands at 20 k-points) to 44 s (bands at 111 k-points) on 16 vCPUs, summing to 2.7 min.", "r²SCAN+SOC single point with band energies (7 atoms, 100 k-points, bands at 4 k-points): 11 s on 4 vCPUs (Intel Xeon 6975P-C).", "Gaussian-process model of a hybrid's correction to the bands, 3 runs: 1 s each on 4 vCPUs (Intel Xeon), summing to 3 s.", "HSE06+SOC single point with band energies, 2 runs (7 atoms, 16 k-points, light settings): 3.0 min (bands at 20 k-points) and 3.5 min (bands at 16 k-points) on 16 vCPUs.", "BoltzTraP2, band interpolation and Boltzmann transport, 3 runs (7 atoms, 9 bands): from 30 s to 36 s (both of those: 530 irreducible k-points) on 4 vCPUs (Intel Xeon), summing to 97 s.", "Together these used 2.6 vCPU-hours."]}}